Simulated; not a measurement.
{"formula": "Cs2Al2Sb2O7", "space_group": "P-3m1", "property": "effective masses", "method": {"name": "r²SCAN without spin–orbit coupling or phonons, as the bare bands' conductivity masses, averaged over each edge's carriers at 300 K", "program": "The DFT code and BoltzTraP2 26.3.1", "known_error": "We have no test on bands as narrow as its holes', whose masses depend strongly on the functional, and whose real carriers often hop as small polarons, while in our tests the electrons' masses of 12 semiconductors were 8% off HSE06's."}, "notes": ["A carrier's mass is the harmonic mean over directions.", "The distance to the next band is the least at one k-point, among the states within 0.1 eV of the edge.", "Values are capped at 50 mₑ. A heavier mass is only rough, and the interpolation's noise can make it far too light.", "Coordinates of k are in the reciprocal axes of the conventional cell.", "The remaining notes are on the crystal's structure and ground state.", "The gap in r²SCAN is typically 20 to 30% too narrow, by our tests."], "structure": {"cell": {"a": 5.726, "c": 8.96}, "sites": [["Cs", "2d", "1/3", "2/3", 0.4024], ["Al", "2c", 0, 0, 0.1906], ["Sb", "2d", "1/3", "2/3", 0.8546], ["O", "1a", 0, 0, 0], ["O", "6i", 0.1671, 0.8329, 0.7372]], "relaxed_in": "r²SCAN", "starting_structure": "a calculated one from the Materials Project"}, "values": {"electron_mass_mₑ": 0.77, "electron_masses_by_direction_mₑ": {"in the ab plane": 0.63, "along c": 1.4}, "electron_density_of_states_mass_mₑ": 1.2, "effective_density_of_conduction_states_at_300_K_per_cm3": 3.5e+19, "conduction_bottom_at": "K", "distance_to_the_next_conduction_band_eV": 1.23, "hole_mass_mₑ": 10, "hole_masses_by_direction_mₑ": {"in the ab plane": 7.1, "along c": "over 50"}, "hole_density_of_states_mass_mₑ": 24, "effective_density_of_valence_states_at_300_K_per_cm3": 3e+21, "valence_top_at": "near k = (0.2, 0.18, 0.02)", "distance_to_the_next_valence_band_eV": 0.0}, "ground_state": {"method": "r²SCAN", "program": "dft", "energy_above_hull_meV_per_atom": 0, "magnetic_order": "none"}, "notes_on_the_results": {"notes": ["Holes, whose edge lies at a point near k = (0.2, 0.18, 0.02): 7.09 mₑ in the ab plane and 57 along c, with a harmonic mean of 10.0. Their density-of-states mass, with all bands and valleys, is 24.3 mₑ. At the edge's own wavevector, the next band lies 0.37 eV lower. Among the states within 0.1 eV of the edge, that vertical distance falls to zero."]}, "run_times": {"this_property": ["r²SCAN single point with band energies, 2 runs (13 atoms, 48 k-points): 12 s (bands at 31 k-points) and 14 s (bands at 1 k-point) on 4 vCPUs.", "r²SCAN single point with band energies, 4 runs (13 atoms, 48 k-points): from 10 s (bands at 212 k-points) to 16 s (bands at 320 k-points) on 16 vCPUs (AMD EPYC), summing to 49 s.", "BoltzTraP2, band interpolation and Boltzmann transport (13 atoms, 6 bands, 411 irreducible k-points): 5 s on 4 vCPUs (Intel Xeon).", "Together these used 15 vCPU-minutes."]}}